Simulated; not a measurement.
{"formula": "IrGa2Al6", "space_group": "P-62m", "property": "optical response and colour of a metal", "method": {"name": "r²SCAN", "program": "dft", "known_error": "In our tests on 21 metals, its reflectance near 633 nm missed the measured one by 4 percentage points in the median, but by 19 to 28 in copper, TiN and AuAl₂, and in an earlier test by 38 in VN."}, "notes": ["The spectrum is that of independent particles, without local fields or spin–orbit coupling. The free electrons' damping isn't calculated, but taken as 0.1 eV. The transitions between bands are smeared by 0.1 eV, and their lifetimes, which would smooth peaks and dips, are left out.", "A reflectance is a flat surface's at normal incidence, and the colour is that of its mirror reflection in daylight. They and ε are means over polarisations. The film is free-standing and has that mean ε, and the sunlight is AM1.5G. The sphere is far smaller than the wavelength, and a value for a range is a mean over photon energy.", "The lowest plasmon is taken as the first energy at which ε₁ rises through zero with an ε₂ under 2, or under 5 if that zero is sharp. The strongest peak of energy loss can lie far higher. Over 8 eV ε₁ often grazes zero, so the plasmon can be many eV wide, and another zero could have counted. Its energy hasn't been tested against measurement."], "structure": {"cell": {"a": 6.894, "c": 3.595}, "sites": [["Ir", "1a", 0, 0, 0], ["Ga", "2d", "1/3", "2/3", 0.5], ["Al", "3f", 0.3721, 0, 0], ["Al", "3g", 0.7409, 0, 0.5]], "relaxed_in": "r²SCAN", "starting_structure": "a calculated one from the Alexandria database"}, "values": {"unscreened_plasma_energy_of_free_electrons_eV": 6.66, "least_unscreened_plasma_energy_over_polarisations_eV": 5.27, "polarisation_of_plasmon_and_onset": "along c", "lowest_plasmon_eV": 17.09, "interband_onset_eV": null, "reflectance_percent": {"450 nm": 67, "550 nm": 67, "633 nm": 65, "650 nm": 64}, "permittivity_at_633_nm": {"ε1": 5.8, "ε2": 40}, "interband_ε2": {"0.5 eV": 46, "0.75 eV": 35, "1 eV": 34, "1.25 eV": 23, "1.5 eV": 19, "2 eV": 39, "3 eV": 27, "5 eV": 5.2}, "colour_CIELAB": {"L*": 85, "a*": 0, "b*": -1, "C*": 1}, "sunlight_absorbed_by_an_opaque_piece_percent": 33, "daylight_through_a_10_nm_film_percent": 10, "width_of_hyperbolic_range_eV": 0.0, "absorption_of_a_small_sphere_in_water_um2_per_um3": {"400 to 700 nm": 7.6, "700 to 1350 nm": 4.2}, "mean_interband_ε2_from_800_to_2500_nm": 31}, "ground_state": {"method": "r²SCAN", "program": "dft", "energy_above_hull_meV_per_atom": 63, "magnetic_order": "none"}, "notes_on_the_results": {"notes": ["The free electrons' plasma energy is 6.66 eV (5.3 across c and 8.8 along c). The plasmon is given for light polarised along c, where the crystal conducts best. With the transitions between bands, the lowest plasmon lies at 17.09 eV, where that polarisation's ε₁ rises through zero and ε₂, with the free electrons' part, is 0.25.", "Up to 8 eV, the mean ε₂ of the transitions between bands has a local peak of 39 at 2.0 eV. For light polarised along c, the ε₂ of the transitions between bands is already over 1 at 0.3 eV, the lowest energy that is looked at, so no onset is given. A clear window, in which it stays under 1 just above the plasmon, is looked for only where the plasmon lies under 5 eV.", "At 633 nm, by axis, ε is 16 + 45i across c and −14 + 30i along c. Depending on the polarisation, it reflects 63% across c and 70% along c, a contrast of 7 points.", "Between 0.5 and 5 eV, a small sphere of it in water absorbs with its most prominent peak at 1.39 eV, where its cross-section for each volume is 7.0 μm² per μm³ and ε is 1.0 + 16i for the polarisation that absorbs most. By 5 eV that cross-section has risen further, to 63. The sphere's plasmon needs ε₁ near −3.5 and a small ε₂.", "From 1.38 eV to 2.30 eV, ε₁ is negative for one polarisation and positive for another. But to count as hyperbolic it has to be larger in size than ε₂ in both, and no such range is 0.05 eV wide. Within that stretch it comes nearest at 1.48 eV, where ε is 8.2 + 15i across c and −16 + 30i along c.", "The remaining notes are on the crystal's structure and ground state.", "The crystal's relaxation began in space group Amm2 with 9 atoms in the primitive cell, and ended within 0.03 Å of the higher symmetry of space group P-62m."]}, "run_times": {"this_property": ["r²SCAN single point with independent-particle optics (9 atoms, 420 k-points, 210-point k-mesh for the optics, 83 bands, k·p interpolation between the k-points): 2.0 min on 4 vCPUs (Intel Xeon)."]}}